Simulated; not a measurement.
{"formula": "Y8Ge3Se4S", "space_group": "R-3m", "property": "plasma frequency and Fermi velocity", "method": {"name": "r²SCAN", "program": "The DFT code and BoltzTraP2 26.3.1", "known_error": "In our tests on 28 metals, its plasma frequencies missed the measured ones by 13% in the median and were mostly too high, most of all in the magnets Fe and FeSn, at 1.7 and 2.6 times the measured."}, "notes": ["BoltzTraP2 interpolated the bands from 417 irreducible k-points. The sums over the Fermi surface are at 300 K, without spin–orbit coupling. The plasma frequency is Drude's, unscreened. All electrons are taken to have one mean free path λ, which isn't calculated. Correlations that make electrons heavier are left out."], "structure": {"cell": {"a": 8.19, "c": 20.194}, "sites": [["Y", "6c", 0, 0, 0.2457], ["Y", "18h", 0.1649, 0.8351, 0.0884], ["Ge", "9d", 0.5, 0, 0.5], ["Se", "3a", 0, 0, 0], ["Se", "9e", 0.5, 0, 0], ["S", "3b", 0, 0, 0.5]], "relaxed_in": "r²SCAN", "starting_structure": "a calculated one from the Alexandria database"}, "values": {"plasma_frequency_eV": 3.55, "rms_fermi_velocity_1e5_m_per_s": 7.22, "resistivity_times_mean_free_path_1e-16_ohm_m2": 28.2, "lowest_plasma_frequency_eV": 3.49, "highest_plasma_frequency_eV": 3.59, "resistivity_times_mean_free_path_along_best_axis_1e-16_ohm_m2": 27.8, "resistivity_times_mean_free_path_along_worst_axis_1e-16_ohm_m2": 29.2}, "ground_state": {"method": "r²SCAN", "program": "dft", "energy_above_hull_meV_per_atom": 4, "magnetic_order": "none"}, "notes_on_the_results": {"notes": ["The plasma frequency is 3.59 eV in the ab plane and 3.49 along c, with a root mean square of 3.55. On their own k-mesh, these sums have 0.23 states per eV and atom at the Fermi level.", "The resistivity times λ is 27.8 × 10⁻¹⁶ Ω m² in the ab plane and 29.2 along c, with a harmonic mean of 28.2."]}, "run_times": {"this_property": ["r²SCAN single point with band energies, 7 runs (16 atoms, 5×5×5 k-mesh): from 11 s (bands at 32 k-points) to 41 s (bands at 320 k-points) on 16 vCPUs (AMD EPYC), summing to 3.1 min.", "BoltzTraP2, band interpolation and Boltzmann transport, 4 runs (16 atoms): from 3 s (4 bands, 65 irreducible k-points) to 4 s (4 bands, 417 irreducible k-points) on 4 vCPUs (AMD EPYC), summing to 14 s.", "Together these used 50 vCPU-minutes."]}}